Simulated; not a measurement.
{"formula": "Mg4NiPd3", "space_group": "R-3m", "property": "Bader charges", "method": {"name": "r²SCAN, with Bader's analysis of the density", "program": "our DFT code", "known_error": "In our tests on over 100 crystals, our DFT code's and VASP's mean charges of an element differed by 0.01 e in the median, and by about 0.3 e at most, in perchlorates, where our DFT code's match a calculation with all the electrons."}, "notes": ["Sites are numbered by element in the order of the structure's list, and are given only where an element's atoms differ by 0.05 e or more.", "A Bader charge is not an oxidation state: in a salt it's usually smaller, and in an alloy it also counts how the atoms share the space.", "Our own script averages the atoms' charges, and gives any maximum of the density on a bond between two like atoms of a non-metal or metalloid to those atoms.", "Electrons between the atoms, as in an electride, count as an atom's unless the density has a maximum there."], "values": {"mean_charges_e": {"Mg": 1.58, "Ni": -1.25, "Pd": -1.69}, "charges_of_unlike_sites_e": {"Pd1": -1.56, "Pd2": -1.75}, "mean_basin_volumes_Å3": {"Mg": 5.5, "Ni": 21.5, "Pd": 26.1}}, "structure": {"cell": {"a": 4.415, "c": 21.653}, "sites": [["Mg", "6c", 0, 0, 0.1234], ["Mg", "6c", 0, 0, 0.3736], ["Ni", "3a", 0, 0, 0], ["Pd", "3b", 0, 0, 0.5], ["Pd", "6c", 0, 0, 0.2507]], "relaxed_in": "r²SCAN", "starting_structure": "a calculated one from the Alexandria database"}, "ground_state": {"method": "r²SCAN", "program": "our DFT code", "energy_above_hull_meV_per_atom": 30, "magnetic_order": "none"}, "run_times": {"this_property": ["Our DFT code, r²SCAN single point with Bader charges (8 atoms, 864 k-points): 20 s on 4 vCPUs (AMD EPYC)."]}}